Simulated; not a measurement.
{"formula": "Na2BaAl4Si4O16", "space_group": "Iba2", "property": "lattice thermal conductivity", "of": {"temperature_K": 600}, "method": {"name": "the phonons' Boltzmann equation with three-phonon, four-phonon and isotope scattering, and wave-like tunnelling between branches, on forces from r²SCAN", "program": "The DFT code, phono3py 4.13 and FourPhonon 1.3, with our own scripts for the force constants", "known_error": "In our test of r²SCAN near 300 K on 7 crystals with such strongly damped phonons, it was typically a factor of 1.4 from the measured value, and mostly too low."}, "notes": ["The conductivity is a mean over directions, for the perfect lattice as it is at 0 K, whether or not that survives to this temperature.", "The force constants were fitted to the forces in 70 randomly displaced supercells, with Born charges found by perturbation theory with r²SCAN.", "The strongest bonds set the cubic forces' share, which says little of a loosely held atom.", "The carriers' medians are weighted by the heat that each mode carries, and that of the free path needn't be the product of the other two. These medians follow whichever modes still carry the heat, so more scattering can raise them.", "Branches are counted from the lowest at each wavevector.", "The phonons' mesh has 90 wavevectors, and a listed mode's share of the heat is that of all its equivalent wavevectors together. The modes nearest Γ also stand for the longer waves that the mesh misses, so their shares, and those of the lowest frequencies, depend on the mesh. The four-phonon rates are sampled at random, so the lifetime and share of a mode that is scattered mostly that way can be far off.", "Tunnelling between branches is in the conductivity, and is left out of the shares of the heat and of the medians.", "An element's sites are numbered in the order in which the structure lists them.", "Wavevectors q are in the reciprocal axes of the conventional cell.", "The remaining notes are on the crystal's structure and ground state.", "The gap in r²SCAN is typically 20 to 30% too narrow, by our tests."], "caution": "Some of these results are doubtful; see the notes after them.", "structure": {"cell": {"a": 8.529, "b": 9.984, "c": 16.782}, "sites": [["Na", "8c", 0.0384, 0.1749, 0], ["Ba", "4a", 0, 0, 0.2502], ["Al", "8c", 0.0707, 0.3132, 0.3415], ["Al", "8c", 0.2223, 0.446, 0.0932], ["Si", "8c", 0.0775, 0.3062, 0.6582], ["Si", "8c", 0.2349, 0.4414, 0.9073], ["O", "8c", 0.0037, 0.2907, 0.7464], ["O", "8c", 0.0511, 0.3535, 0.0929], ["O", "8c", 0.0753, 0.3555, 0.9098], ["O", "8c", 0.122, 0.1513, 0.3737], ["O", "8c", 0.1269, 0.1552, 0.6309], ["O", "8c", 0.2137, 0.0116, 0.4968], ["O", "8c", 0.2229, 0.4119, 0.655], ["O", "8c", 0.2241, 0.4294, 0.3484]], "relaxed_in": "r²SCAN", "starting_structure": "a measured one from the Crystallography Open Database"}, "values": {"conductivity_W_per_m_K": 2.0, "conductivity_by_axis_W_per_m_K": {"a": 1.8, "b": 2.0, "c": 2.2}, "isotopically_pure_conductivity_W_per_m_K": 2.0, "conductivity_in_100_nm_grains_W_per_m_K": 1.9, "conductivity_by_axis_within_one_100_nm_grain_W_per_m_K": {"a": 1.6, "b": 1.9, "c": 2.1}, "frequency_below_which_heat_is_carried_in_100_nm_grains_cm-1": {"50%": 60, "90%": 429}, "percent_of_heat_by_the_lowest_three_branches_in_100_nm_grains": 55, "lattice_thermal_diffusivity_mm2_per_s": 0.73, "isochoric_heat_capacity_MJ_per_m3_K": 2.72, "heat_carriers": {"median_free_path_nm": 9.6, "median_speed_km_per_s": 3.0, "median_lifetime_ps": 3.5, "percent_of_heat_capacity_that_carries_half_the_heat": 0.47}, "frequency_below_which_heat_is_carried_cm-1": {"50%": 54, "90%": 379}, "percent_of_heat_by_frequency_cm-1": {"0 to 100": 70, "100 to 200": 11, "200 to 300": 6, "300 to 400": 3, "400 to 500": 3, "500 to 600": 2, "over 600": 5}, "percent_of_heat_by_branch": {"1": 23, "2": 27, "3": 11, "4": 2, "5": 3, "6": 2, "7 to 162": 32}, "modes_that_carry_the_most_heat": [{"branch": 1, "at": "q = (1/5, 0, 0)", "equivalent_wavevectors": 2, "frequency_cm-1": 30, "speed_km_per_s": 3.8, "lifetime_ps": 14, "percent_of_heat": 4.7}, {"branch": 2, "at": "q = (1/5, 0, 0)", "equivalent_wavevectors": 2, "frequency_cm-1": 32, "speed_km_per_s": 3.9, "lifetime_ps": 12, "percent_of_heat": 4.5}, {"branch": 3, "at": "q = (0, 0, 1/3)", "equivalent_wavevectors": 2, "frequency_cm-1": 48, "speed_km_per_s": 6.8, "lifetime_ps": 5.0, "percent_of_heat": 4.3}, {"branch": 1, "at": "q = (1/5, 0, 1/3)", "equivalent_wavevectors": 4, "frequency_cm-1": 35, "speed_km_per_s": 3.2, "lifetime_ps": 9.6, "percent_of_heat": 3.9}, {"branch": 3, "at": "q = (1/5, 0, 0)", "equivalent_wavevectors": 2, "frequency_cm-1": 42, "speed_km_per_s": 4.9, "lifetime_ps": 6.4, "percent_of_heat": 3.7}, {"branch": 2, "at": "q = (0, 1/3, 0)", "equivalent_wavevectors": 2, "frequency_cm-1": 45, "speed_km_per_s": 3.7, "lifetime_ps": 7.0, "percent_of_heat": 3.6}, {"branch": 2, "at": "q = (1/5, 1/3, 1/3)", "equivalent_wavevectors": 8, "frequency_cm-1": 54, "speed_km_per_s": 3.1, "lifetime_ps": 3.7, "percent_of_heat": 3.3}, {"branch": 2, "at": "q = (1/5, 1/3, 0)", "equivalent_wavevectors": 4, "frequency_cm-1": 47, "speed_km_per_s": 3.3, "lifetime_ps": 5.3, "percent_of_heat": 3.1}], "heat_capacity_weighted_anharmonic_linewidth_percent_of_frequency": 4.5, "cubic_forces_at_classical_thermal_displacements_percent_of_harmonic": 20, "four_phonon_percent_of_heat_carrying_phonons_scattering": 22, "tunnelling_percent_of_conductivity": 57}, "ground_state": {"method": "r²SCAN", "program": "dft", "energy_above_hull_meV_per_atom": 0, "magnetic_order": "none"}, "notes_on_the_results": {"notes": ["The conductivity would be 14% higher without four-phonon scattering, and unchanged in the relaxation-time approximation.", "Our own correction for the longest sound waves, which phono3py's mesh samples poorly, gives 8% of the conductivity.", "The grains' walls are taken to scatter every phonon. The conductivity in grains includes 1.1 W/(m K) of tunnelling, which was calculated again with the walls' scattering added to the modes' widths. The values by axis within one grain include tunnelling.", "Tunnelling isn't calculated again for the mean values without four-phonon scattering and with one isotope of each element, but is held at 1.1 W/(m K).", "By the fitted force constants, the lowest optical mode at Γ is 54 cm⁻¹, with 66% of its kinetic energy on Ba and 23% on O; and the lowest mode of the waves that double the cell, at the zone-boundary point q = (0, 0, 1), is 49 cm⁻¹, moving the atoms mostly along a, with 46% of its kinetic energy on O (13% on O4), 17% on Na, 14% on Si (11% on Si2) and 13% on Al. A mode can be low because its atoms are heavy, so these shares needn't show which atom is held most loosely.", "At 600 K its phonons are strongly damped. Heat then also shifts their frequencies, which is left out, and can change the value by a third or more.", "A separate calculation of its harmonic spectrum, by frozen waves, found no imaginary mode at its own wavevectors."]}, "run_times": {"this_property": ["Drawing of randomly displaced supercells: 9 s on 4 vCPUs (AMD EPYC).", "r²SCAN single point, 74 runs: from 16 s (162 atoms, 4 k-points) to 1.9 min (270 atoms, 4 k-points) on 16 vCPUs, summing to 52 min.", "r²SCAN DFPT permittivity and Born charges with their ground state (54 atoms, 16 k-points, further k-points of its own for the field's response): 66 s on 16 vCPUs (Intel Xeon).", "phono3py and FourPhonon, phonon Boltzmann transport with three-phonon scattering and randomly sampled four-phonon processes, after a fit of force constants to given forces (54 atoms, 90 three-phonon q-points): 40 min on 16 vCPUs (AMD EPYC).", "Together these used 25 vCPU-hours."]}}